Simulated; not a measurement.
{"formula": "GaBO3", "space_group": "R-3c", "property": "the band gap in the modified Becke–Johnson potential, a semilocal stand-in for a hybrid", "method": {"name": "the mBJ potential, starting from the crystal as relaxed in r²SCAN", "program": "VASP 6.6.1", "run_in": "mBJ", "in_general": "Tran and Blaha's potential (2009) is made for gaps. It is self-consistent on the ground state's structure and magnetic order, without spin–orbit coupling. In our tests against measured gaps, it erred by 0.2 eV without bias for 29 common s–p semiconductors, where r²SCAN was 0.55 too low. mBJ averaged 0.7 too low for wide-gap insulators, 0.4 for empty d shells and 1.3 for copper(I). Open d shells can be far off. VASP gives the potential and its levels, and our own scripts find the band edges.", "caveats": ["The authors of mBJ fitted its two parameters to the measured band gaps of 23 solids, and this crystal may have been among them."]}, "structure": {"cell": {"a": 4.572, "c": 14.198}, "sites": [["Ga", "6b", 0, 0, 0], ["B", "6a", 0, 0, 0.25], ["O", "18e", 0.301, 0, 0.25]], "relaxed_in": "r²SCAN", "starting_structure": "a measured one from the Crystallography Open Database"}, "values": {"band_gap_in_mBJ_in_eV": 6.44, "excess_of_the_least_direct_gap_over_the_band_gap_in_mBJ_in_eV": 0.07}, "notes_on_the_results": {"notes": ["Band gap in mBJ, by VASP, on the structure that r²SCAN gave: 6.44 eV, indirect, from a point near k = (0.28, 0.28, 0) to Γ. The least direct gap is 6.51 eV, at Γ. Here k is in the reciprocal axes of the conventional cell.", "The potential's strength c, which follows from the cell's mean of |∇ρ|/ρ, is 1.42. Becke and Johnson's own potential has c = 1.", "Band gap in r²SCAN itself, by our DFT code in the ground state: 5.03 eV, direct, at Γ."]}, "run_times": {"this_calculation": ["VASP, mBJ ground state and band-edge search (10 atoms, 100 k-points): 58 s on 16 vCPUs (AMD EPYC)."]}}